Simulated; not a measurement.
{"formula": "Rb2NaGdF6", "space_group": "Fm-3m", "property": "magnetic ground state among collinear orders", "method": {"name": "r²SCAN", "program": "dft", "known_error": "On compounds whose moments are Gd's in our tests, it told rightly whether a magnet has a net moment or is an antiferromagnet in 74 of 88, and gave a net moment to 14 of the 68 antiferromagnets. Its competing phases and elements may have used any of our builds. Put on one zero, their energies agreed within 0.13 meV per atom in nine of ten, but about one magnetic run in fifty ended in another state."}, "notes": ["The moments are spins alone, and a site's is that within a sphere whose radius is about 0.4 of its atom's shortest bond.", "The gap of a halide in r²SCAN is typically 25 to 35% too narrow, by our tests."], "caution": "Some of these results are doubtful; see the notes after them.", "structure": {"cell": {"a": 8.906}, "sites": [["Rb", "8c", 0.25, 0.25, 0.25], ["Na", "4a", 0, 0, 0], ["Gd", "4b", 0.5, 0.5, 0.5], ["F", "24e", 0.2527, 0, 0]], "relaxed_in": "r²SCAN", "starting_structure": "a calculated one from the Open Quantum Materials Database"}, "values": {"magnetic_order": "ferromagnetic", "kind_of_order_is_decided_in_this_method": false, "net_moment_μB_per_formula_unit": 7.0, "magnetisation_T": 0.46, "site_moments_μB": {"Gd": 6.83}}, "ground_state": {"method": "r²SCAN", "program": "dft", "energy_above_hull_meV_per_atom": 23}, "notes_on_the_results": {"notes": ["The lowest orders that were compared lie within 1 meV per magnetic atom of each other, so in this method the crystal would order only below about 10 K, if at all, unless other pairs of spins couple more strongly.", "The magnetic order is undecided, since the lowest states are too close to rank with confidence. One of them has opposed spins and no net moment, and the values are for another.", "This is the lowest state found from six collinear starts. With the full k-points, and relaxed only where that promised a gain, the best other state, in which the share of Gd–Gd pairs that are opposed is 1/4 at 6.30 Å, lies within 0.1 meV per Gd of it."]}}